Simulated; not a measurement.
{"formula": "Fr4RbP4", "space_group": "Cm", "property": "refractive index and optical absorption", "method": {"name": "r²SCAN+rVV10 by independent particles, moved to HSE06's gap, without excitons, local fields, phonons or spin–orbit coupling", "program": "dft", "known_error": "We have no test on magnets, and in our tests on 54 other crystals with direct gaps over 1.2 eV, it missed the refractive index measured below the gap by 3% on average."}, "notes": ["Spin–orbit coupling, which is left out, may change the gap and this spectrum.", "The onsets share the error of HSE06's gap. We have no test on such magnets, and in our tests on 44 magnetic insulators of 3d metals HSE06 missed the measured gap by 0.7 eV on average.", "The remaining notes are on the crystal's structure and ground state.", "Nearly all the compounds of Fr from which the hull is built are copies of like elements' compounds, so a missing competing phase is likelier than usual.", "r²SCAN+rVV10 can choose the wrong magnetic order, or give one to a crystal that really has none."], "caution": "Some of these results are doubtful; see the notes after them.", "structure": {"cell": {"a": 12.26, "b": 5.627, "c": 10.693, "beta": 116.76}, "sites": [["Fr", "2a", 0, 0, 0], ["Fr", "2a", 0.1057, 0, 0.408], ["Fr", "2a", 0.2449, 0, 0.8373], ["Fr", "2a", 0.4848, 0, 0.6632], ["Rb", "2a", 0.3562, 0, 0.2554], ["P", "2a", 0.658, 0, 0.2262], ["P", "2a", 0.7174, 0, 0.0614], ["P", "2a", 0.7738, 0, 0.6133], ["P", "2a", 0.8192, 0, 0.4377]], "relaxed_in": "r²SCAN+rVV10", "starting_structure": "a guess, made by putting other elements into another crystal's structure, with its cell estimated from like compounds, by learned potentials and a fit to DFT's volumes"}, "values": {"refractive_index_at_long_wavelengths": 2.83, "electronic_permittivity": 8.03, "refractive_index_at_589_nm": 2.63, "refractive_index_at_589_nm_by_polarisation": {"at 3° from c": 2.51, "along b": 2.64, "nearly perpendicular to the bc plane": 2.77}, "birefringence_at_long_wavelengths": 0.816, "birefringence_at_589_nm": 0.26, "abbe_number": null, "onset_of_direct_absorption_at_1_per_μm_eV": 0.84, "onset_above_band_gap_eV": 0.34, "onset_of_direct_absorption_at_10_per_μm_eV": 0.85, "direct_absorption_at_589_nm_per_μm": 8.0, "efficiency_of_an_ideal_solar_cell_0.5_μm_thick_by_direct_absorption_percent": 11.1}, "ground_state": {"method": "r²SCAN+rVV10", "program": "dft", "energy_above_hull_meV_per_atom": 7, "magnetic_order": "antiferromagnetic"}, "notes_on_the_results": {"notes": ["Every transition is moved up by 0.38 eV, which makes the least direct gap 0.84 eV, as in HSE06. The band gap in HSE06 is 0.49 eV, and without phonons nothing is absorbed between the two.", "The transition across r²SCAN+rVV10's least direct gap is weak: its Kane energy 2|p|²/m is 0.10 eV, as a mean over polarisations. The first transition at that point whose mean Kane energy is 1 eV or more lies 3.03 eV higher. But absorption is strong just above that gap, so the transition across the least direct gap doesn't describe the edge.", "The polarisations' onsets lie close together: their spread, from where one reaches 1 per μm to where all do, is 0.02 eV.", "Up to 8 eV, the mean ε₂, smoothed by 0.1 eV, has 5 peaks, of which the lowest in energy and the most prominent are 5.2 at 0.9 eV, 4.1 at 1.4 eV, 4.9 at 3.1 eV and 6.2 at 4.0 eV.", "Light of 589 nm lies above the direct gap, so the index there is the real part of a complex one, which we haven't tested and which can change fast with the wavelength. The mean index rises by 0.3673 from 656 to 486 nm, for an Abbe number of 4.4, which doesn't count, since the crystal absorbs at or near those wavelengths.", "Sunlight (AM1.5G) offers 66.8 mA/cm² above the band gap of 0.49 eV, of which a film 500 nm thick on a mirror, with no reflection at its front, absorbs 52.3 by direct transitions. With only the radiative loss of a perfect absorber with that gap, a film's efficiency would be 11.1%.", "In a magnet one shift for all transitions is crude, and those within an ion's own shell, which colour many such crystals, are missing. Its magnetic order, with its orbitals, has less symmetry than the given structure, and so adds to any difference between polarisations. Domains, or warmth, would average that part out. Local fields, which are strong in a molecule or a molecular ion, would lower the index most along its bonds, and can halve the birefringence.", "The remaining notes are on the crystal's structure and ground state.", "In r²SCAN+rVV10, a gap as narrow as this crystal's is often half the real one, or less."]}, "run_times": {"this_property": ["HSE06 single point with band energies, 2 runs (18 atoms, 8 k-points, spin-polarised): 86 s (bands at 4 k-points) and 1.8 min (bands at 7 k-points) on 32 vCPUs (Intel Xeon).", "r²SCAN+rVV10 single point with independent-particle optics, 2 runs (18 atoms, 144 k-points, spin-polarised): 5.9 min (1 k-point for the optics, 25 empty bands) and 2.0 h (111 empty bands, k·p interpolation between the k-points) on 16 vCPUs (Intel Xeon).", "Together these used 36 vCPU-hours."]}}